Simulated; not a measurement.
{"formula": "Fe4RhAu", "space_group": "F-43m", "property": "magnetic ground state among collinear orders", "method": {"name": "r²SCAN", "program": "dft", "known_error": "On metals of V to Ni other than oxides and halides in our tests, it told rightly whether a magnet has a net moment or is an antiferromagnet in 82 of 96, made strong magnets' net moments 14% too large on average, and gave moments to 13 of 22 that have no magnetic order. Its competing phases and elements may have used any of our builds. Put on one zero, their energies agreed within 0.13 meV per atom in nine of ten, but about one magnetic run in fifty ended in another state."}, "notes": ["The moments are spins alone, and a site's is that within a sphere whose radius is about 0.4 of its atom's shortest bond.", "The values with spin–orbit coupling rest on a further run, with no atom moved and the spins started along c. All the others leave it out.", "Moments that are too large can reverse the polarisation's sign, as they do in iron.", "r²SCAN puts the magnetic metals Cr, Fe and Co too low in energy beside many of their compounds, so one that has been made can seem unstable, most of all where that element is among its competing phases.", "In our tests r²SCAN made most magnetic metals' net moments too large, a few by over half. A weak moment can be several times too large, and even a large one may not be real.", "The magnetic orders were compared without spin–orbit coupling, which is strong on Rh, and can change which is lowest."], "caution": "Some of these results are doubtful; see the notes after them.", "structure": {"cell": {"a": 6.807}, "sites": [["Fe", "16e", 0.6259, 0.6259, 0.6259], ["Rh", "4a", 0, 0, 0], ["Au", "4c", 0.25, 0.25, 0.25]], "relaxed_in": "r²SCAN", "starting_structure": "a calculated one from the Alexandria database"}, "values": {"magnetic_order": "ferromagnetic", "kind_of_order_is_decided_in_this_method": true, "net_moment_μB_per_formula_unit": 12.05, "magnetisation_T": 1.78, "site_moments_μB": {"Fe": 2.88, "Rh": 0.8, "Au": 0.11}, "spin_polarisation_at_fermi_level_percent": -53, "with_spin_orbit": {"sizes_of_spin_moments_μB": {"Fe": 2.89, "Rh": 0.77}, "net_spin_moment_μB_per_formula_unit": 12.04}, "without_it_on_the_same_k_points": {"sizes_of_spin_moments_μB": {"Fe": 2.89, "Rh": 0.78}, "net_spin_moment_μB_per_formula_unit": 12.05}, "list_of_orders": [{"order": "parallel spins", "energy_meV_per_magnetic_atom": 0}, {"order": "spins opposed in none of the Fe–Fe pairs at 2.39 Å and half at 2.42 Å", "energy_meV_per_magnetic_atom": 197}, {"order": "spins opposed in half of the Fe–Fe pairs at 2.39 Å and none at 2.42 Å", "energy_meV_per_magnetic_atom": 211}, {"order": "spins opposed in none of the Fe–Fe pairs at 2.39 Å and 2/3 at 2.42 Å", "energy_meV_per_magnetic_atom": 243}]}, "ground_state": {"method": "r²SCAN", "program": "dft", "energy_above_hull_meV_per_atom": 136}, "notes_on_the_results": {"notes": ["By their coarse meshes of k-points, the list's energies can be several meV off.", "The polarisation is averaged over about 0.1 eV, and is negative since it favours the minority spin.", "This is the lowest state found from nine collinear starts. The list's distances and energies, per Fe, are from rougher runs with fewer k-points, on the structure relaxed from parallel spins. With the two compared states relaxed and with the full k-points, the best other state lies 185 meV per Fe higher. The list leaves out further states, from +247 up."]}}